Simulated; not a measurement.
{"material": "amorphous SiO₂/largely crystalline HfO₂ with an oxide layer of 50% Ce and 50% Ti", "family": "dipole layers between amorphous silica and largely crystalline hafnia", "design": {"dopant": "Ti", "codopant": "Ce", "share": 50}, "added_cations_1e14_per_cm2": {"Ce": 3.63, "Ti": 3.63}, "method": "Learned potentials made this structure. NEP89 quenched the two films, and PET-MAD relaxed them, and then, with every mass set to 25 u, melted the middle of the stack at 5000 K, held it at 3200 K for 4.5 ps, cooled it to 1400 K in 9 ps and then to 100 K, and relaxed it. r²SCAN at 500 eV (PAW, Γ point, dipole correction) then relaxed it for up to 12 steps, towards 0.12 eV/Å. Atoms tagged 0 stayed where the potentials put them, and those tagged 2 moved as one body. The undoped stacks' and crystalline oxides' values were calculated beforehand in the DFT code, with the same PAW files. A threshold shift is the vacuum step of a blank, which is the same stack with a layer of HfO₂, less this stack's.", "check_against_measurements": "This method missed its check: for six elements, differences between mean shifts were 0.32 V off, where 0.25 was allowed and predicting no change gives 0.44. That supports a large change's direction, and not its size. The other quantities are unchecked. No measured shift was compared for Ce. Measured with Ti alone, in other stacks: about +0.25 V for 1 nm of its oxide (Maeng et al., Applied Physics Letters 96, 082905, 2010).", "limits": "There is no silicon channel, gate metal or fixed charge, and the layer was put at the interface by hand. The potentials have no explicit long-range electrostatics. PET-MAD's energies favour large dipoles more than r²SCAN's do, so it probably exaggerates differences between layers. The slab's free faces can set its gap. The melt's height is fixed by an assumed volume for each oxide, which the added thickness mostly repeats.", "note": "This is one small glass. Its step scatters from glass to glass by 0.6 to 1.2 V, depending on the layer, so only the mean of many is a prediction. A state's shares are as the DFT code divides it among the atoms, and another division would give other shares.", "zero_of_the_shifts": "The blank only adds HfO₂ to HfO₂, which should shift nothing, yet its vacuum step lies 0.26 ± 0.05 V from that of the stack with no layer, for an unknown cause. So the zero of these shifts is unsure by about that much, and those from the blank were mostly more negative than the measured ones.", "threshold_shift_of_all_cells_V": {"mean": -0.348, "standard_error": 0.055, "cells": 124, "mean_from_the_stack_with_no_layer": -0.085}, "r2SCAN": {"vacuum_step_hafnia_less_silica_eV": -1.311, "slab_gap_eV": 1.294, "highest_filled_state_shares": {"O": 0.94, "Si": 0.0, "Hf": 0.06, "Ti": 0.0, "Ce": 0.0}, "lowest_empty_state_shares": {"O": 0.05, "Si": 0.0, "Hf": 0.0, "Ti": 0.0, "Ce": 0.94}, "threshold_shift_V": -0.364, "largest_force_left_eV_per_angstrom": 0.116, "dopants": {"Ce": {"effective_coordination_number": 5.02, "oxygen_bond_angstrom": 2.186, "share_of_its_oxygens_on_Si": 0.38, "share_of_its_oxygens_on_Hf": 0.69}, "Ti": {"effective_coordination_number": 4.51, "oxygen_bond_angstrom": 1.871, "share_of_its_oxygens_on_Si": 0.47, "share_of_its_oxygens_on_Hf": 0.63}}, "Si_O_Si_bridges": 39, "oxygens_on_one_Si": 18, "O_O_bonds": 0}, "structure_from_the_learned_potentials": {"cell_angstrom": [10.5, 10.5, 29.0], "elements": "O O O Si O O O Si Si Si O O O O Si O O O O O O O O O O Si Si O O O Si Si O Si O O Si O O O Si Si Si O Si O O Si O O O O O O O O Si O Si O O Si Si O Si O Si Si O Si O O O Hf O O Hf O O Hf O O O Hf O O Hf Hf Hf O O Hf Hf O O O Hf Hf O O O O O O O Hf O Hf Hf Hf O O O O O O O Hf O O Hf O O Hf O Hf O O O Hf Hf O Hf O O O O O O O O Hf Hf O Ti Ti O Ce O Ti O O Ce O O O O O O O O Ti O O Ce O Ce O", "tags": "100111011010110110000010100110101110001000001010011100100010110000110111221221111112122221112211212222122111121212221111221121111111212112222121111111111111111111111111", "positions_angstrom": [[8.677, 10.069, 12.364], [8.244, 7.063, 5.158], [1.873, 1.411, 6.977], [2.014, 4.56, 10.716], [6.623, 4.052, 15.534], [2.283, 6.042, 10.078], [1.326, 9.439, 7.246], [7.391, 6.461, 10.986], [10.234, 2.866, 9.549], [7.905, 9.722, 8.453], [4.701, 2.128, 12.434], [9.821, 8.393, 6.436], [7.216, 9.945, 9.874], [2.164, 2.414, 13.098], [4.308, 3.884, 6.366], [7.064, 7.622, 17.489], [5.777, 3.179, 10.202], [9.495, 9.501, 8.783], [7.973, 9.884, 5.242], [5.726, 4.216, 5.643], [7.394, 2.097, 5.51], [3.8, 10.243, 7.471], [2.851, 8.064, 14.906], [7.485, 3.846, 7.559], [7.479, 5.877, 9.468], [7.238, 3.66, 5.946], [0.405, 1.994, 6.726], [1.18, 3.508, 9.814], [5.852, 6.744, 11.397], [1.698, 5.361, 7.713], [5.177, 7.983, 12.218], [2.68, 9.256, 8.094], [10.015, 5.538, 14.198], [2.343, 9.018, 11.221], [9.895, 1.768, 10.668], [7.784, 0.582, 7.572], [1.443, 4.853, 6.182], [3.001, 4.612, 5.672], [8.221, 5.79, 12.215], [8.394, 4.509, 5.168], [8.338, 4.94, 8.417], [3.43, 1.327, 7.366], [1.965, 6.646, 8.652], [0.536, 7.417, 8.709], [7.589, 9.389, 11.368], [4.382, 4.26, 7.97], [9.246, 4.144, 9.484], [0.031, 8.687, 7.838], [7.431, 8.528, 7.414], [2.447, 9.599, 9.695], [2.097, 10.052, 12.45], [6.149, 9.262, 12.069], [0.649, 3.451, 6.089], [0.347, 5.81, 5.379], [7.207, 1.697, 11.757], [4.195, 2.248, 6.279], [9.213, 5.822, 5.694], [9.158, 5.789, 7.321], [6.034, 2.814, 11.802], [9.852, 1.128, 5.846], [3.724, 8.238, 11.592], [3.635, 2.084, 13.628], [8.248, 0.815, 6.018], [3.086, 7.684, 8.033], [8.273, 8.459, 5.999], [10.147, 2.132, 8.121], [4.468, 7.883, 15.27], [4.38, 3.335, 9.375], [3.798, 1.894, 8.838], [8.077, 7.71, 16.201], [10.008, 1.217, 13.732], [0.04, 8.184, 14.062], [9.172, 1.05, 21.567], [5.248, 9.887, 22.267], [6.898, 4.999, 18.417], [3.974, 2.744, 23.465], [5.447, 6.208, 21.955], [6.157, 9.45, 20.229], [7.174, 6.908, 20.878], [1.179, 4.608, 19.361], [4.973, 6.146, 19.84], [8.289, 2.25, 18.544], [5.682, 2.546, 19.801], [2.868, 7.77, 23.211], [10.135, 3.93, 18.117], [1.08, 4.42, 21.772], [5.341, 2.674, 21.925], [7.802, 1.008, 23.103], [0.41, 6.417, 21.755], [1.213, 4.898, 12.084], [9.158, 3.318, 15.429], [6.195, 7.69, 19.284], [2.628, 4.423, 23.074], [3.428, 9.725, 23.66], [8.8, 3.626, 21.236], [1.862, 6.44, 20.177], [0.009, 2.619, 22.032], [2.835, 3.972, 16.45], [6.047, 8.156, 22.756], [6.896, 5.995, 23.452], [3.834, 4.328, 21.429], [6.362, 4.393, 21.548], [7.908, 8.835, 15.091], [8.762, 9.529, 23.065], [1.173, 8.365, 22.302], [9.543, 9.951, 14.568], [8.858, 9.999, 19.336], [2.552, 8.235, 19.51], [8.542, 4.202, 19.322], [8.023, 7.629, 22.626], [0.914, 9.52, 19.835], [9.17, 2.678, 23.584], [9.348, 0.253, 16.517], [1.497, 2.753, 23.637], [1.598, 6.179, 23.516], [1.152, 0.762, 22.096], [1.238, 2.803, 16.157], [10.346, 9.598, 18.001], [4.342, 8.212, 18.493], [9.137, 3.36, 12.788], [10.259, 9.858, 21.503], [3.901, 7.798, 21.553], [1.051, 10.186, 15.271], [7.261, 0.712, 19.537], [6.185, 0.065, 23.842], [4.829, 4.234, 19.28], [0.953, 2.584, 20.11], [2.943, 3.429, 18.787], [7.03, 1.233, 14.825], [9.872, 2.242, 16.923], [8.013, 4.553, 14.015], [3.728, 0.615, 14.362], [7.934, 4.321, 22.95], [3.33, 10.208, 19.371], [6.465, 0.946, 21.538], [9.95, 5.527, 19.987], [3.655, 1.18, 17.387], [6.695, 2.76, 23.433], [9.326, 6.054, 22.962], [3.851, 0.948, 21.589], [4.053, 6.036, 23.474], [2.324, 1.416, 19.069], [2.727, 1.144, 23.235], [6.163, 0.319, 17.917], [6.261, 5.428, 16.623], [4.488, 10.057, 17.787], [1.835, 5.432, 17.564], [5.781, 1.876, 15.983], [2.091, 5.163, 15.035], [2.4, 9.843, 14.242], [6.484, 3.988, 12.807], [3.992, 3.052, 14.918], [10.309, 6.804, 12.402], [3.491, 3.93, 10.599], [4.851, 6.535, 16.079], [7.754, 6.214, 15.564], [8.229, 7.896, 11.028], [1.063, 8.038, 11.326], [4.786, 4.196, 17.258], [0.781, 0.926, 17.976], [9.52, 7.939, 21.233], [8.959, 1.582, 12.202], [5.138, 7.716, 13.808], [9.594, 7.902, 16.852], [0.57, 3.468, 13.962], [1.542, 8.294, 17.727], [1.052, 6.85, 15.924], [4.747, 9.257, 16.101]]}, "structure_after_r2SCAN": {"cell_angstrom": [10.5, 10.5, 29.0], "elements": "O O O Si O O O Si Si Si O O O O Si O O O O O O O O O O Si Si O O O Si Si O Si O O Si O O O Si Si Si O Si O O Si O O O O O O O O Si O Si O O Si Si O Si O Si Si O Si O O O Hf O O Hf O O Hf O O O Hf O O Hf Hf Hf O O Hf Hf O O O Hf Hf O O O O O O O Hf O Hf Hf Hf O O O O O O O Hf O O Hf O O Hf O Hf O O O Hf Hf O Hf O O O O O O O O Hf Hf O Ti Ti O Ce O Ti O O Ce O O O O O O O O Ti O O Ce O Ce O", "tags": "100111011010110110000010100110101110001000001010011100100010110000110111221221111112122221112211212222122111121212221111221121111111212112222121111111111111111111111111", "positions_angstrom": [[8.654, 9.995, 12.264], [8.244, 7.063, 5.158], [1.873, 1.411, 6.977], [2.053, 4.546, 10.655], [6.546, 3.828, 15.375], [2.344, 6.033, 10.054], [1.326, 9.439, 7.246], [7.276, 6.423, 10.913], [10.278, 2.886, 9.523], [7.905, 9.722, 8.453], [4.7, 1.914, 12.244], [9.821, 8.393, 6.436], [7.159, 9.914, 9.842], [2.121, 2.344, 12.765], [4.308, 3.884, 6.366], [6.88, 7.528, 17.165], [5.81, 3.141, 10.105], [9.495, 9.501, 8.783], [7.973, 9.884, 5.242], [5.726, 4.216, 5.643], [7.394, 2.097, 5.51], [3.8, 10.243, 7.471], [2.689, 7.839, 14.65], [7.485, 3.846, 7.559], [7.427, 5.858, 9.407], [7.238, 3.66, 5.946], [0.405, 1.994, 6.726], [1.24, 3.514, 9.716], [5.729, 6.73, 11.238], [1.698, 5.361, 7.713], [5.096, 7.94, 12.124], [2.68, 9.256, 8.094], [9.954, 5.46, 14.077], [2.24, 9.0, 11.183], [9.998, 1.755, 10.63], [7.784, 0.582, 7.572], [1.443, 4.853, 6.182], [3.001, 4.612, 5.672], [8.074, 5.708, 12.126], [8.394, 4.509, 5.168], [8.338, 4.94, 8.417], [3.43, 1.327, 7.366], [1.965, 6.646, 8.652], [0.536, 7.417, 8.709], [7.512, 9.342, 11.322], [4.382, 4.26, 7.97], [9.279, 4.169, 9.489], [0.031, 8.687, 7.838], [7.431, 8.528, 7.414], [2.393, 9.621, 9.683], [1.914, 9.983, 12.433], [6.086, 9.21, 12.044], [0.649, 3.451, 6.089], [0.347, 5.81, 5.379], [7.219, 1.57, 11.578], [4.195, 2.248, 6.279], [9.213, 5.822, 5.694], [9.158, 5.789, 7.321], [6.031, 2.659, 11.664], [9.852, 1.128, 5.846], [3.642, 8.279, 11.567], [3.548, 1.973, 13.362], [8.248, 0.815, 6.018], [3.086, 7.684, 8.033], [8.273, 8.459, 5.999], [10.147, 2.132, 8.121], [4.289, 7.679, 15.074], [4.388, 3.328, 9.347], [3.798, 1.894, 8.838], [7.915, 7.573, 15.903], [9.999, 1.146, 13.619], [-0.102, 8.052, 13.864], [9.011, 0.874, 21.242], [5.087, 9.711, 21.943], [6.779, 4.902, 18.141], [3.813, 2.568, 23.141], [5.286, 6.032, 21.63], [5.973, 9.299, 19.859], [7.003, 6.754, 20.555], [1.041, 4.429, 19.072], [4.803, 5.977, 19.524], [8.16, 2.097, 18.222], [5.56, 2.366, 19.472], [2.707, 7.594, 22.887], [10.016, 3.765, 17.822], [0.919, 4.244, 21.448], [5.18, 2.498, 21.6], [7.641, 0.832, 22.778], [0.249, 6.241, 21.43], [1.166, 4.874, 11.968], [9.072, 3.209, 15.202], [6.03, 7.513, 18.961], [2.467, 4.247, 22.75], [3.268, 9.549, 23.336], [8.646, 3.452, 20.906], [1.716, 6.259, 19.883], [-0.152, 2.442, 21.707], [2.75, 3.829, 16.201], [5.886, 7.98, 22.432], [6.735, 5.819, 23.128], [3.673, 4.152, 21.105], [6.201, 4.217, 21.223], [7.78, 8.693, 14.784], [8.601, 9.353, 22.741], [1.012, 8.189, 21.978], [9.425, 9.842, 14.357], [8.726, 9.844, 19.026], [2.415, 8.049, 19.223], [8.41, 4.041, 19.006], [7.862, 7.453, 22.302], [0.782, 9.35, 19.523], [9.009, 2.501, 23.26], [9.178, 0.11, 16.271], [1.336, 2.577, 23.312], [1.437, 6.003, 23.191], [0.991, 0.586, 21.772], [1.162, 2.652, 15.877], [10.226, 9.434, 17.699], [4.181, 8.043, 18.191], [9.102, 3.308, 12.594], [10.098, 9.682, 21.179], [3.74, 7.622, 21.229], [0.927, 9.948, 15.197], [7.124, 0.563, 19.212], [6.024, -0.112, 23.518], [4.671, 4.058, 19.015], [0.806, 2.41, 19.802], [2.797, 3.255, 18.486], [7.073, 1.055, 14.511], [9.777, 2.077, 16.651], [7.938, 4.417, 13.888], [3.63, 0.538, 14.169], [7.773, 4.145, 22.626], [3.191, 10.029, 19.092], [6.304, 0.77, 21.214], [9.804, 5.362, 19.668], [3.515, 1.014, 17.125], [6.534, 2.584, 23.108], [9.165, 5.878, 22.638], [3.69, 0.772, 21.264], [3.892, 5.86, 23.149], [2.19, 1.237, 18.792], [2.566, 0.968, 22.911], [6.044, 0.201, 17.56], [6.105, 5.238, 16.385], [4.354, 9.917, 17.545], [1.711, 5.271, 17.291], [5.702, 1.637, 15.58], [2.0, 5.013, 14.783], [2.324, 9.706, 14.185], [6.414, 3.798, 12.722], [3.909, 2.946, 14.648], [10.191, 6.708, 12.229], [3.536, 3.925, 10.601], [4.645, 6.341, 15.895], [7.572, 6.072, 15.29], [8.133, 7.843, 10.983], [1.007, 7.968, 11.241], [4.668, 4.023, 17.012], [0.652, 0.765, 17.694], [9.36, 7.764, 20.907], [8.965, 1.521, 12.084], [5.066, 7.527, 13.673], [9.423, 7.739, 16.57], [0.539, 3.384, 13.744], [1.387, 8.073, 17.442], [0.89, 6.67, 15.684], [4.497, 9.117, 15.825]]}, "run_times": ["melt and quench of 2 cells with the learned potential PET-MAD, 64 runs (168 atoms): 2,435 to 5,540 s each on 4 vCPUs (AMD EPYC, Intel Xeon).", "r²SCAN relaxation, 128 runs (168 atoms): 388 to 6,854 s each on 16 vCPUs (AMD EPYC, Intel Xeon).", "HSE06 single point, 3 runs (168 atoms): 588 to 840 s each on 16 vCPUs (AMD EPYC)."]}